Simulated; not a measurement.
{"formula": "Ba2Lu2O5", "space_group": "Ima2", "property": "second-order optical susceptibility", "method": {"name": "r²SCAN perturbation theory to third order, for the electrons at low frequency with the ions held", "program": "The DFT code, with our own scripts for the figures over directions", "known_error": "In our tests on 17 crystals with gaps over 1.5 eV in r²SCAN, a main entry was typically 15% from the one measured with infrared light and at worst 3 times it, in NaNO₂, and small entries were far rougher."}, "notes": ["The response has local fields but no excitons, and keeps r²SCAN's own gap, which is about 2.6 eV on its k-mesh, though a mesh can miss the band edges.", "d is half of χ⁽²⁾, in Voigt's notation with x, y and z along a, b and c. Symmetry, and Kleinman's at low frequency, gives the entries that aren't listed, and all change sign in the inverted crystal.", "A powder's d is Kurtz and Perry's root mean square over orientations, which ignores phase matching. The largest d is a size, without its sign.", "Miller's ratio is the powder's d over the cube of the mean linear susceptibility.", "The remaining notes are on the crystal's structure and ground state.", "The gap in r²SCAN is typically 20 to 30% too narrow, by our tests."], "caution": "The crystal's structure or ground state is in some doubt; see the notes after the results.", "values": {"powder_d_pm_per_V": 1.69, "largest_d_with_pump_and_harmonic_polarised_alike_pm_per_V": 3.03, "light_polarised_for_that_d": "along c", "d_pm_per_V": {"d33": 3.03, "d31": -1.58, "d32": -1.56}, "refractive_indices_for_light_polarised": {"along a": 1.947, "along b": 1.951, "along c": 1.941}, "miller_ratio_pm_per_V": 0.078}, "structure": {"cell": {"a": 16.55, "b": 6.312, "c": 6.132}, "sites": [["Ba", "8c", 0.1071, 0.0222, 0], ["Lu", "4a", 0, 0, 0.4933], ["Lu", "4b", 0.25, 0.5691, 0.0316], ["O", "4b", 0.25, 0.6412, 0.3651], ["O", "8c", 0.0113, 0.7456, 0.2461], ["O", "8c", 0.1373, 0.0642, 0.4721]], "relaxed_in": "r²SCAN", "starting_structure": "a calculated one from the Open Quantum Materials Database"}, "ground_state": {"method": "r²SCAN", "program": "dft", "energy_above_hull_meV_per_atom": 36, "magnetic_order": "none"}, "notes_on_the_results": {"notes": ["The remaining notes are on the crystal's structure and ground state.", "Another structure of this formula, one built by analogy in space group Pbam, lies 6 meV per atom below the crystal."]}, "run_times": {"this_property": ["r²SCAN DFPT Raman tensors and χ⁽²⁾ with their ground state (18 atoms, 4×4×4 k-mesh, further k-points of its own for the field's response): 1.7 min on 16 vCPUs (AMD EPYC)."]}}